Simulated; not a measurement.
{"formula": "PdAgSb4", "space_group": "P2_1/c", "property": "electric field gradients and quadrupole couplings", "method": {"name": "r²SCAN", "program": "our DFT code", "known_error": "In our tests on 74 crystals, 83 quadrupole couplings of various elements lay typically 10% from the measured ones, and within 25% four times in five, though small ones can be far off."}, "notes": ["The gradients are for atoms at rest. Vzz is the tensor's principal value of largest size. A coupling is the size of eQVzz/h, for the isotope's tabulated quadrupole moment Q (Stone, IAEA, INDC(NDS)-0833, 2021). A site's number counts its element's sites in the structure's order.", "Spin–orbit coupling is left out, which can move the gradients at and beside Sb. In our tests it moved some heavy elements' by next to nothing, and Bi's in Bi₂Se₃ by over half.", "The gradient at Pd is what is left of large parts that cancel. In our repeats of gradients over 0.3 × 10²¹ V/m² that passed our other checks, our DFT code's and VASP's sizes differed by over a quarter at 3 of 36 sites of Pd and 12 of 55 of Pt."], "caution": "Some of these results are doubtful; see the notes after them.", "values": {"sites": {"Pd": {"Vzz_1e21_V_per_m2": -1.81, "asymmetry": 0.16, "isotope": "105Pd", "quadrupole_coupling_size_MHz": 28.9, "highest_NQR_line_MHz": 8.61}, "Ag": {"Vzz_1e21_V_per_m2": 0.62, "asymmetry": 0.16}, "Sb1": {"Vzz_1e21_V_per_m2": -4.65, "asymmetry": 0.24, "Vzz_axis": "at 30° to its shortest bond (to Pd)", "isotope": "121Sb", "quadrupole_coupling_size_MHz": 61.1, "highest_NQR_line_MHz": 18.1}, "Sb2": {"Vzz_1e21_V_per_m2": -5.12, "asymmetry": 0.39, "Vzz_axis": "towards a neighbouring Pd", "isotope": "121Sb", "quadrupole_coupling_size_MHz": 67.2, "highest_NQR_line_MHz": 19.6}}}, "structure": {"cell": {"a": 6.652, "b": 6.645, "c": 6.642, "beta": 90.15}, "sites": [["Pd", "2a", 0, 0, 0], ["Ag", "2d", 0.5, 0, 0.5], ["Sb", "4e", 0.1147, 0.1294, 0.3704], ["Sb", "4e", 0.3663, 0.6199, 0.3814]], "relaxed_in": "r²SCAN", "starting_structure": "a calculated one from the Alexandria database"}, "ground_state": {"method": "r²SCAN", "program": "our DFT code", "energy_above_hull_meV_per_atom": 84, "magnetic_order": "none"}, "notes_on_the_results": {"notes": ["At Sb1, a coarser mesh of k-points changes the gradient by 6%.", "By Löwdin's projections, Sb1's p orbital along the axis of Vzz holds 1.13 electrons, and the two across it 1.08 each on average; Sb2's p orbital along the axis of Vzz holds 1.16 electrons, and the two across it 1.09 each on average. These counts move charge from anions to cations, so they compare only between sites with like neighbours, and to about 0.03 electron. In our tests an imbalance of under 0.2 electron followed the gradient poorly.", "At Pd and Ag, a coarser mesh of k-points may change the gradient by up to a quarter, or by 0.04 × 10²¹ V/m² where it is small."]}, "run_times": {"this_property": ["Our DFT code, r²SCAN single point with electric field gradients, 2 runs (12 atoms): 16 s (640 k-points) and 31 s (320 k-points) on 16 vCPUs.", "Our DFT code, r²SCAN single point (12 atoms, 320 k-points): 40 s on 16 vCPUs (Intel Xeon).", "Together these used 23 vCPU-minutes."]}}